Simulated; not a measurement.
{"material": "amorphous Hf₅₅Ta₂₇Si₁₈ oxide", "nominal_atomic_percent": {"Hf": 17.54, "O": 68.1, "Si": 5.74, "Ta": 8.61}, "how_its_cells_were_made": "The learned potential PET-MAD-S 1.6 cooled 6 melts of about 100 atoms (starting temperature 4200 to 4500 K) at 92 to 99 K/ps, with its pressure corrected to DFT's, to 45% of their starting temperature, and then to 300 K in a few ps. VASP, in r²SCAN+rVV10 without spin, then relaxed each glass's atoms and volume at 0 K. Springs kept the hot anions from pairing. So fast a quench leaves more disorder than a real glass has, and the composition may really crystallise or unmix.", "cell": "Number 4 of 6. One cell's values scatter about the glass's.", "atoms_in_the_cell": {"Hf": 18, "O": 68, "Si": 6, "Ta": 8}, "structure": {"method": "A learned potential's quench, last relaxed in r²SCAN+rVV10 by our DFT code.", "cubic_cell_side_angstrom": 10.976, "positions_angstrom": {"Hf": [[1.95, 8.37, 5.81], [7.09, 6.86, 1.43], [7.67, 1.28, 6.27], [2.02, 8.78, 2.04], [9.88, 3.08, 3.8], [5.53, 10.1, 1.32], [5.34, 1.25, 8.96], [2.93, 10.28, 10.12], [0.17, 10.59, 4.15], [3.98, 4.26, 8.47], [6.6, 4.04, 10.68], [2.04, 2.99, 3.67], [10.7, 10.78, 7.46], [3.97, 2.28, 1.14], [8.4, 8.96, 4.61], [4.89, 3.72, 4.7], [0.82, 1.2, 1.07], [2.84, 1.05, 6.73]], "O": [[7.18, 10.65, 4.96], [6.17, 6.69, 3.09], [3.93, 3.42, 2.96], [10.11, 7.9, 4.28], [5.12, 4.35, 6.72], [0.61, 7.32, 2.07], [5.83, 5.96, 0.02], [0.3, 3.02, 1.91], [9.33, 10.39, 3.18], [8.07, 8.45, 2.48], [4.89, 0.48, 10.8], [6.11, 8.35, 0.34], [1.01, 10.31, 9.03], [9.22, 1.17, 7.9], [10.58, 5.53, 6.49], [7.34, 5.65, 6.5], [6.46, 7.61, 8.1], [9.27, 6.41, 8.44], [0.24, 5.01, 0.22], [1.35, 10.45, 6.17], [10.33, 3.63, 8.45], [2.44, 1.54, 2.31], [7.45, 10.73, 1.3], [3.94, 6.18, 9.08], [6.63, 7.95, 5.35], [7.56, 4.81, 1.47], [8.62, 4.22, 10.14], [5.04, 0.85, 2.57], [6.53, 0.43, 7.71], [0.64, 3.73, 5.03], [1.66, 9.23, 4.02], [10.21, 1.6, 10.61], [3.63, 0.05, 8.34], [0.94, 1.83, 7.15], [4.18, 8.75, 9.6], [4.08, 2.33, 7.78], [9.11, 2.38, 5.4], [9.71, 9.57, 0.56], [0.35, 7.99, 7.11], [4.32, 5.64, 4.66], [0.72, 10.5, 2.12], [2.33, 1.13, 10.82], [0.16, 7.24, 9.84], [4.7, 3.17, 10.12], [8.81, 6.84, 0.26], [2.53, 3.71, 0.62], [6.62, 4.02, 3.84], [9.64, 9.53, 8.64], [1.53, 4.94, 2.75], [9.69, 10.33, 5.71], [7.22, 2.14, 9.85], [2.1, 4.39, 7.71], [8.76, 7.78, 6.48], [6.22, 4.84, 8.8], [8.42, 2.56, 2.55], [3.12, 2.6, 5.31], [7.43, 3.07, 7.32], [3.88, 10.96, 5.33], [3.55, 9.78, 1.14], [6.0, 2.95, 1.37], [3.87, 8.13, 5.74], [5.94, 1.85, 5.17], [5.43, 9.41, 3.33], [9.82, 5.08, 3.52], [1.5, 9.09, 0.05], [3.46, 7.59, 2.81], [1.53, 6.65, 4.93], [0.4, 1.53, 3.94]], "Si": [[7.2, 7.25, 6.7], [7.15, 3.53, 2.42], [6.65, 4.45, 7.3], [8.67, 9.83, 1.78], [10.09, 6.94, 7.13], [1.2, 4.31, 1.28]], "Ta": [[0.52, 3.81, 6.95], [5.38, 0.15, 4.29], [5.31, 7.32, 9.62], [0.18, 6.42, 3.65], [4.73, 7.36, 4.14], [10.78, 9.04, 10.05], [9.1, 2.39, 9.37], [9.83, 5.81, 10.16]]}}, "density": {"method": "The volume that VASP's r²SCAN+rVV10 gave after the learned potential's quench.", "known_error": "It was 4% from the measured density (root mean square) in 45 oxide glasses and dense films.", "g_per_cm3": 7.43}, "thermal_conductivity": {"method": "Calculated by the harmonic theory of Allen and Feldman, in r²SCAN+rVV10 without spin, by our plane-wave PAW DFT code. That relaxed the cell's atoms again at its volume, to 0.003 eV/Å, and found its force constants by perturbation theory, at 500 eV and Γ. They were interpolated to 4×4×4 wavevectors, with the long-ranged forces of the Born charges. A mode's diffusivity sums its couplings to the others by the heat flux, and we gave that sum's delta function a Gaussian's standard deviation of 1.2 meV, which is four spacings of the lower half of the modes. The modes have Bose–Einstein statistics, and the structure is frozen at every temperature. Anharmonicity, the long free paths of sound waves, any electrons' heat and a film's interfaces are left out.", "known_error": "It usually reads low, and it failed its check on films. For about 55 bulk oxide glasses at room temperature, it gave a median 0.8 of the measured value, and 0.65 to 1.1 for eight in ten. About a quarter of those were measured as diffusivities, which we multiplied by our own heat capacities. For 19 oxide and nitride films the median was 0.8 too, but that range was 0.5 to 1.6, and it predicted the changes between one laboratory's films no better than assuming none. In–Zn and In–Ga–Zn oxides read 0.45 to 0.75, and no oxide of Hf or Zr could be checked. Other temperatures are nearly unchecked, and the cold values can be much lower still, as Si₃N₄'s was at 100 K.", "at_300_k_w_per_m_k": 0.667, "along_x_y_and_z_at_300_k_w_per_m_k": [0.658, 0.661, 0.682], "by_temperature_w_per_m_k": {"100 K": 0.347, "150 K": 0.463, "200 K": 0.55, "250 K": 0.617, "300 K": 0.667, "400 K": 0.735, "500 K": 0.775, "600 K": 0.8}}, "dielectric_response": {"method": "Perturbation theory in r²SCAN+rVV10 by our DFT code, on a shifted 2×2×2 mesh, with the ions' part from the harmonic modes at Γ. One soft mode can dominate that part in a cell.", "known_error": "These weren't themselves checked against measurements. In 356 oxide cells both constants were a median 2% above those of a method in VASP, whose static constant erred by about 25% against measured oxides. That one was 1.6 to 1.8 times too high for five of nine films with much La or Zr, and only 0.4 to 0.6 of the four highest measured constants, those of Nb₂O₅, SrTa₂O₆, LaLuO₃ and a bismuth borate.", "electronic_dielectric_constant": 3.83, "static_dielectric_constant": 13.8, "mean_born_charges_e": {"Hf": 5.03, "O": -2.31, "Si": 3.57, "Ta": 5.59}}, "run_times": ["r²SCAN+rVV10 relaxation, perturbation theory with a field and Allen–Feldman sums in our DFT code (100 atoms): 681 s on 16 vCPUs (AMD EPYC)."]}